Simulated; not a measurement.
{"formula": "NbAl3", "space_group": "I4/mmm", "property": "Seebeck coefficient against doping and temperature", "of": {"carriers": "electrons"}, "method": {"name": "Boltzmann equation at a constant relaxation time, on HSE06's bands with spin–orbit coupling, as our own script fitted them to its levels and r²SCAN's", "program": "The DFT code and BoltzTraP2 26.3.1", "known_error": "In our tests on five undoped semimetals at 300 K, it had the wrong sign in two, and missed the measured coefficients by 8 to 79 μV/K, while it gave another, Fe₂VAl, a false gap of about 1 eV. Our only test on a doped crystal whose bands overlap by over 0.1 eV in r²SCAN was Cu₃SbSe₄, which is really a semiconductor, and there it missed measured coefficients by up to 370 μV/K."}, "notes": ["BoltzTraP2 interpolated the bands from 701 k-points that symmetry leaves distinct, and misses further points near the edges by about 2 meV.", "Each mass is that of one parabolic band with as many electrons and the same conductivity or Seebeck coefficient. Those are of the electrons alone, and count the undoped crystal's own among them.", "The values without an axis are for grains of all orientations side by side.", "While one sign of carrier conducts, the coefficient depends on how the relaxation time changes with energy, and not on its length. The second set of values has scattering in proportion to the density of states, which in doped crystals missed measurements by more, nearly always falling short, and sometimes had the wrong sign. Among undoped semimetals it had the measured sign in CoSi, NbP, NbAs and TaAs, but on r²SCAN's bands not in Fe₂VAl.", "Doping only moves the Fermi level in the static crystal's bands, which is crude at 10²¹ per cm³. Phonon drag and polarons are left out, and whether the crystal can be so doped or so heated isn't calculated."], "caution": "Some of these results are doubtful; see the notes after them.", "values": {"net_doping_per_cm3": [1e+18, 1e+19, 1e+20, 1e+21], "seebeck_coefficient_microvolt_per_K": {"300 K": [-6, -6, -6, -14], "600 K": [8, 7, 5, -24], "900 K": [15, 15, 11, -32]}, "seebeck_coefficient_with_scattering_by_density_of_states_microvolt_per_K": {"300 K": [-53, -52, -39, 4], "600 K": [-59, -58, -52, 2], "900 K": [-58, -57, -53, -3]}, "seebeck_coefficient_by_axis_microvolt_per_K": {"a": {"300 K": [2, 2, 3, -17], "600 K": [20, 20, 18, -27], "900 K": [31, 30, 27, -32]}, "c": {"300 K": [-23, -23, -21, -11], "600 K": [-14, -15, -18, -21], "900 K": [-9, -10, -14, -31]}}, "conductivity_over_relaxation_time_1e18_per_ohm_m_s": {"300 K": [52, 52, 53, 67], "600 K": [54, 54, 54, 67], "900 K": [57, 57, 56, 68]}, "conductivity_over_relaxation_time_by_axis_1e18_per_ohm_m_s": {"a": {"300 K": [51, 51, 51, 53], "600 K": [52, 51, 50, 53], "900 K": [52, 52, 51, 54]}, "c": {"300 K": [52, 52, 56, 97], "600 K": [58, 58, 60, 96], "900 K": [65, 65, 66, 96]}}, "undoped_seebeck_coefficient_microvolt_per_K": {"300 K": -6, "600 K": 8, "900 K": 15}, "undoped_seebeck_coefficient_with_scattering_by_density_of_states_microvolt_per_K": {"300 K": -53, "600 K": -59, "900 K": -58}, "undoped_seebeck_coefficient_by_axis_microvolt_per_K": {"a": {"300 K": 2, "600 K": 20, "900 K": 31}, "c": {"300 K": -23, "600 K": -14, "900 K": -9}}, "undoped_conductivity_over_relaxation_time_1e18_per_ohm_m_s": {"300 K": 51, "600 K": 54, "900 K": 57}, "undoped_conductivity_over_relaxation_time_by_axis_1e18_per_ohm_m_s": {"a": {"300 K": 51, "600 K": 52, "900 K": 52}, "c": {"300 K": 52, "600 K": 58, "900 K": 65}}, "undoped_carriers_of_each_sign_per_cm3": {"300 K": 2.9e+20, "600 K": 3.3e+20, "900 K": 3.9e+20}, "fermi_level_above_the_conduction_band_bottom_eV": {"300 K": [0.12, 0.12, 0.14, 0.48], "600 K": [0.14, 0.14, 0.16, 0.47], "900 K": [0.17, 0.17, 0.19, 0.46]}, "conductivity_mass_in_electron_masses": {"300 K": [0.28, 0.28, 0.27, 0.42], "600 K": [0.29, 0.29, 0.29, 0.42], "900 K": [0.32, 0.32, 0.32, 0.43]}, "seebeck_mass_in_electron_masses": {"300 K": [0.8, 0.79, 0.65, 0.47], "600 K": [0.57, 0.56, 0.51, 0.44], "900 K": [0.49, 0.49, 0.47, 0.45]}, "highest_power_factor_over_relaxation_time_1e10_W_per_m_K2_s": {"300 K": 1.3, "600 K": 3.9, "900 K": 6.8}, "doping_at_that_power_factor_per_cm3": {"300 K": 1e+21, "600 K": 1e+21, "900 K": 1e+21}, "seebeck_coefficient_at_that_power_factor_microvolt_per_K": {"300 K": -14, "600 K": -24, "900 K": -32}, "overlap_of_these_bands_eV": 0.38}, "structure": {"cell": {"a": 3.834, "c": 8.577}, "sites": [["Nb", "2a", 0, 0, 0], ["Al", "2b", 0, 0, 0.5], ["Al", "4d", 0, 0.5, 0.25]], "relaxed_in": "r²SCAN", "starting_structure": "a calculated one from the Materials Project"}, "ground_state": {"method": "r²SCAN", "program": "dft", "energy_above_hull_meV_per_atom": 0, "magnetic_order": "none"}, "notes_on_the_results": {"notes": ["The bands are r²SCAN's, corrected by a fit to HSE06's own levels at 88 k-points. Near the edges the fit misses a point that is left out of it by about 9 meV, on average.", "The bands have an overlap of 0.38 eV, against an overlap of 0.30 eV in r²SCAN with spin–orbit coupling. A narrow gap or an overlap can change much with the method, and these results with it.", "Within 0.3 eV of their bottom, the conduction bands have minima at a point near k = (0.11, 0.11, 0.93) (8 valleys). Here k is in the reciprocal axes of the conventional cell. Valleys with a barrier of under 15 meV between them count as one.", "If the real crystal has a gap, even HSE06 may leave it too narrow or closed, since the structure was relaxed without one, which can move the bonds that set it.", "The undoped crystal's own electrons and holes change the coefficient by 10 μV/K or more up to 10²⁰ per cm³ at 300 K, up to 10²⁰ at 600 K and up to 10²⁰ at 900 K, and the second set's often at heavier doping and lower temperature too. Those values, of which some even have their sign reversed, hang on the overlap, and on giving electrons and holes the same relaxation time.", "The undoped values hang on the overlap, and the coefficient above all on the assumption that electrons and holes have the same relaxation time. At 600 and 900 K the two sets disagree even in its sign, so the bands alone don't settle it.", "The highest power factor is sought among the dopings of 10¹⁷ to 10²¹ per cm³ that give the coefficient the carriers' own sign, and leave the Fermi level within 0.5 eV of the overlap. At 600 and 900 K it is still rising at one of those limits. At 300, 600 and 900 K its coefficient is under 100 μV/K in size, so the carriers' own conduction of heat would leave a poor thermoelectric."]}, "run_times": {"this_property": ["r²SCAN+SOC single point with band energies, 4 runs (4 atoms, 864 k-points): from 8 s (bands at 66 k-points) to 14 s (bands at 169 k-points) on 16 vCPUs (AMD EPYC), summing to 43 s.", "r²SCAN+SOC single point with band energies, 3 runs (4 atoms, 864 k-points): from 10 s (bands at 20 k-points) to 15 s (bands at 39 k-points) on 4 vCPUs, summing to 36 s.", "Gaussian-process model of a hybrid's correction to the bands, 4 runs: 2 s each on 4 vCPUs (AMD EPYC), summing to 8 s.", "HSE06+SOC single point with band energies, 3 runs (4 atoms, 147 k-points, light settings): from 2.0 min (bands at 20 k-points) to 2.6 min (bands at 28 k-points) on 16 vCPUs, summing to 6.7 min.", "BoltzTraP2, band interpolation and Boltzmann transport (4 atoms, 6 bands, 701 irreducible k-points): 43 s on 4 vCPUs (AMD EPYC).", "BoltzTraP2, band interpolation and search for valleys (4 atoms, 6 bands, 701 irreducible k-points): 35 s on 4 vCPUs (AMD EPYC).", "Together these used 2.1 vCPU-hours."]}}